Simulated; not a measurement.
{"formula": "Sr2Ir3AgSb4", "space_group": "P-4m2", "property": "Mössbauer parameters", "of": {"nucleus": "121Sb"}, "method": {"name": "r²SCAN", "program": "dft", "known_error": "In our tests its isomer shifts missed 16 measured ones by 0.5 mm/s on average, and its quadrupole couplings missed 83 measured ones of various elements, three of them Sb's, by 10% in the median."}, "notes": ["The parameters are for atoms at rest. Velocities are for the γ ray of 37.13 keV. The coupling is eQVzz, for the ground level's tabulated quadrupole moment Q of −543 mb (Stone, IAEA, INDC(NDS)-0833, 2021). A site's number counts its element's sites in the structure's order.", "The isomer shift is against InSb, from the density at the nucleus by a straight line that is fitted to the measured shifts of 16 sites. In our tests that line put InSb itself at +0.47 mm/s, and not at zero. How well it ranks similar crystals hasn't been tested.", "Spin–orbit coupling is left out, which can move the gradients at and beside Ir and Sb. In our tests it moved some heavy elements' by next to nothing, and Bi's in Bi₂Se₃ by over half."], "caution": "Some of these results are doubtful; see the notes after them.", "structure": {"cell": {"a": 4.669, "c": 10.526}, "sites": [["Sr", "2g", 0, 0.5, 0.2509], ["Ir", "1a", 0, 0, 0], ["Ir", "2g", 0, 0.5, 0.6159], ["Ag", "1b", 0.5, 0.5, 0], ["Sb", "1c", 0.5, 0.5, 0.5], ["Sb", "1d", 0, 0, 0.5], ["Sb", "2g", 0, 0.5, 0.8643]], "relaxed_in": "r²SCAN", "starting_structure": "a calculated one from the Alexandria database"}, "values": {"sites": {"Sb1": {"isomer_shift_mm_per_s": 1.86, "quadrupole_coupling_mm_per_s": 5.09, "Vzz_1e21_V_per_m2": -11.6, "asymmetry": 0, "Vzz_axis": "along c"}, "Sb2": {"isomer_shift_mm_per_s": 1.79, "quadrupole_coupling_mm_per_s": 4.93, "Vzz_1e21_V_per_m2": -11.3, "asymmetry": 0, "Vzz_axis": "along c"}, "Sb3": {"isomer_shift_mm_per_s": 1.63, "quadrupole_coupling_mm_per_s": -0.3, "Vzz_1e21_V_per_m2": 0.69, "asymmetry": 0.57, "Vzz_axis": "at right angles to c"}}, "mean_isomer_shift_mm_per_s": 1.73}, "ground_state": {"method": "r²SCAN", "program": "dft", "energy_above_hull_meV_per_atom": 83, "magnetic_order": "none"}, "notes_on_the_results": {"notes": ["At Sb3, a coarser mesh of k-points changes the quadrupole coupling by 0.04 mm/s.", "By Löwdin's projections, Sb1's valence shell holds 1.51 s and 3.31 p electrons, of which the p orbital along the axis of Vzz holds 1.23 electrons, and the two across it 1.04 each on average; Sb2's valence shell holds 1.51 s and 3.33 p electrons, of which the p orbital along the axis of Vzz holds 1.22 electrons, and the two across it 1.05 each on average; Sb3's valence shell holds 1.54 s and 3.57 p electrons, of which the p orbital along the axis of Vzz holds 1.24 electrons, and the two across it 1.16 each on average. These counts move charge from anions to cations, so they compare only between sites with like neighbours, and to about 0.03 electron. In our tests an imbalance of under 0.2 electron followed the gradient poorly. In a few test crystals an s electron was worth about −19 mm/s of shift, and a p electron +1."]}, "run_times": {"this_property": ["r²SCAN single point with electric field gradients (10 atoms, 1,690 k-points): 24 s on 16 vCPUs (AMD EPYC).", "r²SCAN single point with electric field gradients (10 atoms, 784 k-points): 48 s on 4 vCPUs (AMD EPYC).", "r²SCAN single point (10 atoms, 384 k-points): 45 s on 4 vCPUs (AMD EPYC).", "Together these used 13 vCPU-minutes."]}}